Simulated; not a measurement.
{"formula": "Ti4CN3", "space_group": "Pm-3m", "property": "core-level shift in X-ray photoemission", "of": {"line": "Ti 2p", "reference": "titanium, in space group 194"}, "method": {"name": "r²SCAN without spin–orbit coupling, with a core electron lifted to the Fermi level on one atom in a supercell of 64 atoms, and the valence electrons relaxed (ΔSCF). Our own script subtracts the reference crystal's result", "program": "VASP 6.6.1", "known_error": "In our tests on 43 lines of metals it missed the measured shifts by 0.3 eV on average, and Pd's and Pt's in intermetallics were about 0.6 too high."}, "notes": ["The sites of Ti are numbered as the structure lists them, and a value without a site is the mean over its atoms.", "A positive shift is a higher binding energy than the reference's. The initial-state part is from the level's depth in the ground state, and the screening part is positive where the hole is screened less well than in the reference. Satellites, vibrations and surfaces are left out.", "The level's depth is from the crystal's own cell, and the screening part from two runs of the supercell with the same settings, with the hole and without. There the hole's atom is a species of its own, and the others may have softer PAW files.", "The reference was calculated at its measured structure."], "values": {"binding_energy_from_the_fermi_level_eV": 454.69, "binding_energy_shift_eV": 0.89, "initial_state_part_eV": 0.91, "screening_part_eV": -0.02, "binding_energy_from_the_fermi_level_by_site_eV": {"Ti1": 454.78, "Ti2": 454.66}, "binding_energy_shift_by_site_eV": {"Ti1": 0.98, "Ti2": 0.86}, "initial_state_part_by_site_eV": {"Ti1": 1.16, "Ti2": 0.83}, "screening_part_by_site_eV": {"Ti1": -0.18, "Ti2": 0.03}, "counted_from": "the Fermi level", "reference_counted_from": "the Fermi level"}, "structure": {"cell": {"a": 4.254}, "sites": [["Ti", "1a", 0, 0, 0], ["Ti", "3c", 0, 0.5, 0.5], ["C", "1b", 0.5, 0.5, 0.5], ["N", "3d", 0.5, 0, 0]], "relaxed_in": "r²SCAN", "starting_structure": "an ordered model of a disordered alloy, made by putting other elements into a structure from the Materials Project or the Crystallography Open Database and relaxing it with the learned potential PET-OMat"}, "ground_state": {"method": "r²SCAN", "program": "our DFT code", "energy_above_hull_meV_per_atom": 5, "magnetic_order": "none"}, "run_times": {"this_property": ["VASP, r²SCAN ground state with its core levels, 2 runs: 37 s (2 atoms, 6,776 k-points) and 40 s (8 atoms, 1,024 k-points) on 16 vCPUs (AMD EPYC).", "VASP, r²SCAN ΔSCF core-level binding energy from a ground state and a core-hole run, 3 runs: from 8.3 min (36 atoms, 4×4×4 k-mesh) to 22 min (64 atoms, 54 k-points) on 16 vCPUs (AMD EPYC), summing to 43 min.", "Together these used 12 vCPU-hours.", "Its runs, timed or not, include those on its reference."]}}